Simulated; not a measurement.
{"title": "O in place of Sb, by its depth in GaSb(110)", "sort": "surface segregation", "process": "epitaxy on GaSb from the vapour, or its doping, pretreatment or contamination", "equation": "O (deep) + Sb (shallow) → O (shallow) + Sb (deep)", "surface": "GaSb(110): unreconstructed, and the face of cleavage rather than the usual one of growth. It is clean.", "series": [{"series": "surface segregation, as the dopant changes (its sublattice: anion sites; crystal: GaSb; face: (110); cover: none)", "what_changes": "the dopant", "here": "O"}, {"series": "surface segregation, as the crystal changes (dopant: O; its sublattice: anion sites; face: (110); cover: none)", "what_changes": "the crystal", "here": "GaSb"}], "method": {"slab": "The slab has 9 atomic layers, and was built at the bulk's r²SCAN+rVV10 lattice constants. Its lowest layer is held, as is the underside's ending of H. The top's reconstruction and cover were chosen, and weren't tested against others. The dopant was relaxed from the lattice's sites, and from those with four neighbours in the lattice also with one bond stretched. No other form, such as an interstitial, was searched for. For this record DFT relaxed all but the 24 held atoms of the slab's 120 (Ga₅₄Sb₅₃H₁₂O), in a periodic cell of 12.95 by 12.21 Å at 90° (1.58 nm²) that is 32.5 Å high.", "dft": "Plane-wave PAW DFT in our DFT code, with a cutoff of 540 eV (around which the plane waves fade out), a 2×2 mesh of k-points shifted from Γ by 0.5 and 0.5 of a step, Gaussian smearing of 0.02 eV and a dipole correction. Structures were converged on r²SCAN+rVV10's own forces, to 0.03 eV/Å unless a doubt says otherwise, by our optimiser, in which a learned potential only chooses the next point. Each energy is then a single point with a search for lower electronic states, magnetic ones included. The values in HSE06-D3(BJ), rev-vdW-DF2 and RPBE are such single points on r²SCAN+rVV10's structures, and not those methods' own minima or saddles. RPBE has no dispersion term, so can put a state that dispersion binds, as it does a large adsorbed molecule, far too high.", "search": "Each slab was relaxed by DFT from the built lattice, with no search for rebuilt forms, so a lower form may exist.", "warnings": "The optimiser's points go through the program's interface for dynamics, which can warn of a trajectory's energy whenever the search jumps to an unrelated structure. A real change of electronic state at a given structure shows against its single point, and is then listed as a doubt."}, "known_errors": ["This sort of step missed our check against measurements. Against 6 measured segregation enthalpies on Si(001) and Ge(001), r²SCAN+rVV10 was off by 0.29 eV on average (53% of their mean size), and too low in 4. On the same structures the error was 0.30 eV (53%) in HSE06-D3(BJ), 0.26 eV (47%) in rev-vdW-DF2, 0.28 eV (51%) in RPBE. Of 9 differences over 0.3 eV between those cases, r²SCAN+rVV10 had the right sign in 8, and was off by 0.39 eV (72%) on average. The references are all one laboratory's, from growth that may not have reached equilibrium, and no compound was checked.", "On our structures, mostly of non-metals, VASP's single points repeated 133 of r²SCAN+rVV10's barriers to 0.008 eV on average (1% of their mean size), and 159 reaction energies to 0.012 eV (1%). A finer k-mesh moved such values by under 0.01 eV on average (under 1%), and by 0.17 eV at most.", "Segregation energies can depend more on the k-mesh than that average, where the dopant gives a carrier. A dopant can also give its carrier to the surface's own states, and its energy then needn't have levelled off by the deep reference's layer.", "Energies are electronic ones, extrapolated to no smearing, with no zero-point, thermal or entropy terms and no spin–orbit coupling. They hold for this slab and coverage, and the slab's size wasn't varied for this case."], "doubts": ["Some of these results are doubtful; see the notes after them."], "values": [{"quantity": "segregation energy to the top atomic layer", "definition": "The neutral slab's energy with the O atom there, less that with it in the sixth atomic layer, so it's negative where the shallower site is favoured. There is one O atom to 158 Å² of the face, so neither state is the dilute bulk's.", "eV": {"r²SCAN+rVV10": -1.21, "HSE06-D3(BJ)": -1.42, "rev-vdW-DF2": -1.1, "RPBE": -1.14}, "agreement": "The slab's 3 methods with dispersion agree on the sign, and span 0.32 eV, or 26% of r²SCAN+rVV10's value. RPBE, without dispersion, has the same sign as r²SCAN+rVV10."}, {"quantity": "segregation energy to the second atomic layer", "definition": "As for the value before, at this site.", "eV": {"r²SCAN+rVV10": -0.67, "HSE06-D3(BJ)": -0.73, "rev-vdW-DF2": -0.57, "RPBE": -0.63}, "agreement": "The slab's 3 methods with dispersion agree on the sign, and span 0.16 eV, or 24% of r²SCAN+rVV10's value. RPBE, without dispersion, has the same sign as r²SCAN+rVV10."}, {"quantity": "segregation energy to the third atomic layer", "definition": "As for the value before, at this site.", "eV": {"r²SCAN+rVV10": -0.02, "HSE06-D3(BJ)": -0.05, "rev-vdW-DF2": 0.04, "RPBE": 0.07}, "agreement": "The slab's 3 methods with dispersion disagree on the sign, and span 0.09 eV."}, {"quantity": "segregation energy to the fourth atomic layer", "definition": "As for the value before, at this site.", "eV": {"r²SCAN+rVV10": -0.11, "HSE06-D3(BJ)": -0.12, "rev-vdW-DF2": -0.1, "RPBE": -0.1}, "agreement": "The slab's 3 methods with dispersion agree on the sign, and span 0.02 eV, or 18% of r²SCAN+rVV10's value. RPBE, without dispersion, has the same sign as r²SCAN+rVV10."}], "states": {"about": "All of these are r²SCAN+rVV10's, unless a key names another method. An atom's number is its place in the cell, and a bonded neighbour is any atom within about 1.3 times the sum of the covalent radii, which at a saddle can be a mere contact. Atoms' moments are Hirshfeld's. A slab's gap and edges are those of the whole thin slab at its k-points, surface states and underside included, so they aren't the material's own. Those points omit Γ, so they can overstate even the slab's gap, and serve only to compare states. The dipole is the whole cell's, and is positive where its positive end is on top.", "each": [{"state": "O in the top atomic layer", "formula": "Ga₅₄Sb₅₃H₁₂O", "forms_relaxed_by_dft": 1, "bonded_neighbours_Å": {"O4": "Ga7 1.89, Ga16 1.93, Ga8 2.10"}, "bader_charges_e": {"O4": -1.29}, "moments_muB": {"cell": 1.0, "Sb5": 0.38, "Ga8": 0.26}, "gap_eV": {"r²SCAN+rVV10": 0.6, "HSE06-D3(BJ)": 0.84}, "band_edges_from_the_vacuum_eV": {"r²SCAN+rVV10": {"highest_filled": -4.75, "lowest_empty": -4.15}, "HSE06-D3(BJ)": {"highest_filled": -4.82, "lowest_empty": -3.98}}, "dipole_e_Å": 0.08, "positions_Å": "O4 1.91 4.52 23.76; Ga7 0.21 5.34 23.87; Ga8 3.74 5.32 24.43; Ga16 2.09 3.10 22.46"}, {"state": "O in the second atomic layer", "formula": "Ga₅₄Sb₅₃H₁₂O", "forms_relaxed_by_dft": 2, "bonded_neighbours_Å": {"O20": "Ga8 1.91, Ga32 1.97, Ga23 1.99"}, "bader_charges_e": {"O20": -1.3}, "moments_muB": {"cell": 1.0, "Ga22": 0.33, "Ga1": 0.11}, "gap_eV": {"r²SCAN+rVV10": 0.51, "HSE06-D3(BJ)": 0.72}, "band_edges_from_the_vacuum_eV": {"r²SCAN+rVV10": {"highest_filled": -4.65, "lowest_empty": -4.14}, "HSE06-D3(BJ)": {"highest_filled": -4.67, "lowest_empty": -3.95}}, "dipole_e_Å": -0.03, "positions_Å": "Ga8 4.52 5.97 23.55; O20 4.86 7.15 22.09; Ga23 6.17 8.64 22.32; Ga32 4.50 6.14 20.44"}, {"state": "O in the third atomic layer", "formula": "Ga₅₄Sb₅₃H₁₂O", "forms_relaxed_by_dft": 2, "bonded_neighbours_Å": {"O28": "Ga40 1.98, Ga16 1.98, Ga31 1.99"}, "bader_charges_e": {"O28": -1.29}, "moments_muB": {"cell": 1.0, "Ga32": 0.35}, "gap_eV": {"r²SCAN+rVV10": 0.46, "HSE06-D3(BJ)": 0.67}, "band_edges_from_the_vacuum_eV": {"r²SCAN+rVV10": {"highest_filled": -4.66, "lowest_empty": -4.2}, "HSE06-D3(BJ)": {"highest_filled": -4.68, "lowest_empty": -4.01}}, "dipole_e_Å": 0.0, "positions_Å": "Ga16 2.01 3.19 21.91; O28 1.60 4.11 20.19; Ga31 0.28 5.60 20.22; Ga40 1.99 3.14 18.51"}, {"state": "O in the fourth atomic layer", "formula": "Ga₅₄Sb₅₃H₁₂O", "forms_relaxed_by_dft": 2, "bonded_neighbours_Å": {"O44": "Ga32 1.98, Ga56 1.98, Ga47 2.00"}, "bader_charges_e": {"O44": -1.29}, "moments_muB": {"cell": 1.0, "Ga46": 0.34}, "gap_eV": {"r²SCAN+rVV10": 0.43, "HSE06-D3(BJ)": 0.64}, "band_edges_from_the_vacuum_eV": {"r²SCAN+rVV10": {"highest_filled": -4.68, "lowest_empty": -4.24}, "HSE06-D3(BJ)": {"highest_filled": -4.7, "lowest_empty": -4.05}}, "dipole_e_Å": -0.01, "positions_Å": "Ga32 4.46 6.21 19.73; O44 4.87 7.15 18.05; Ga47 6.19 8.65 18.10; Ga56 4.48 6.20 16.35"}, {"state": "O in the sixth atomic layer", "formula": "Ga₅₄Sb₅₃H₁₂O", "forms_relaxed_by_dft": 2, "bonded_neighbours_Å": {"O68": "Ga80 1.99, Ga56 1.99, Ga70 2.00"}, "bader_charges_e": {"O68": -1.29}, "moments_muB": {"cell": 1.0, "Ga71": 0.34}, "gap_eV": {"r²SCAN+rVV10": 0.43, "HSE06-D3(BJ)": 0.65}, "band_edges_from_the_vacuum_eV": {"r²SCAN+rVV10": {"highest_filled": -4.66, "lowest_empty": -4.23}, "HSE06-D3(BJ)": {"highest_filled": -4.68, "lowest_empty": -4.04}}, "dipole_e_Å": 0.01, "positions_Å": "Ga56 4.18 6.21 15.47; O68 3.78 7.13 13.75; Ga70 2.46 8.63 13.77; Ga80 4.16 6.19 12.04"}]}, "notes_on_the_results": {"doubts": ["As DFT relaxed the state “O in the top atomic layer”, O4–Ga7, O4–Ga8 and O4–Ga16 formed.", "As DFT relaxed the state “O in the second atomic layer”, Ga8–O20, O20–Ga23 and O20–Ga32 formed.", "As DFT relaxed the state “O in the third atomic layer”, Ga16–O28, O28–Ga31 and O28–Ga40 formed.", "As DFT relaxed the state “O in the fourth atomic layer”, Ga32–O44, O44–Ga47 and O44–Ga56 formed.", "As DFT relaxed the state “O in the sixth atomic layer”, Ga56–O68, O68–Ga70 and O68–Ga80 formed.", "The slab is bonded otherwise in the state “O in the top atomic layer” than in “O in the sixth atomic layer” (Sb68–Ga71 formed), so the energy between them includes that rebuilding.", "The slab is bonded otherwise in the state “O in the second atomic layer” than in “O in the sixth atomic layer” (Sb68–Ga71 formed, and O20–Ga22 parted), so the energy between them includes that rebuilding.", "The slab is bonded otherwise in the state “O in the third atomic layer” than in “O in the sixth atomic layer” (Sb68–Ga71 formed, and O28–Ga32 parted), so the energy between them includes that rebuilding.", "The slab is bonded otherwise in the state “O in the fourth atomic layer” than in “O in the sixth atomic layer” (Sb68–Ga71 formed, and O44–Ga46 parted), so the energy between them includes that rebuilding.", "In the state “O in the second atomic layer”, O20–Ga22 has opened to 3.39 Å, so the dopant doesn't have all of that site's bonds.", "In the state “O in the third atomic layer”, O28–Ga32 has opened to 3.28 Å, so the dopant doesn't have all of that site's bonds.", "In the state “O in the fourth atomic layer”, O44–Ga46 has opened to 3.24 Å, so the dopant doesn't have all of that site's bonds.", "In the state “O in the sixth atomic layer”, O68–Ga71 has opened to 3.25 Å, so the dopant doesn't have all of that site's bonds."]}, "run_times": ["r²SCAN+rVV10 relaxation in our DFT code, with the learned potential PET-MAD choosing the steps, 9 runs (120 atoms): 728 to 4,301 s each on 32 vCPUs (AMD EPYC, Intel Xeon).", "r²SCAN+rVV10 single point in our DFT code, with a search for lower electronic states, 9 runs (120 atoms): 237 to 970 s each on 32 vCPUs (AMD EPYC, Intel Xeon).", "rev-vdW-DF2 single point in our DFT code, with a search for lower electronic states, 5 runs (120 atoms): 158 to 535 s each on 32 vCPUs (AMD EPYC, Intel Xeon).", "RPBE single point in our DFT code, with a search for lower electronic states, 5 runs (120 atoms): 156 to 707 s each on 32 vCPUs (AMD EPYC, Intel Xeon).", "HSE06-D3(BJ) single point in our DFT code, with a search for lower electronic states, 5 runs (120 atoms): 46 to 49 s each on one H100."]}